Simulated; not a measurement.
{"material": "Fm-3m ThP(100) on P4/mmm TiAl(110)", "family": "joints between two conductors", "design": {"substrate": "TiAl", "film": "ThP", "fit": 1}, "method": "One abrupt interface between two stoichiometric slabs in vacuum, at 0 K, with the film strained to the substrate. Indices are on the axes of each space group's standard setting. Each crystal was relaxed beforehand in r²SCAN+rVV10 in VASP. The learned potential PET-MAD ranked its faces and endings, and with D3 chose the arrangement, and but for magnetic metals and some other magnets set the film's thinning and inner displacements and each slab's far face, which DFT holds as they are. r²SCAN+rVV10 in our DFT code (PAW, 480 eV, dipole correction) relaxed up to 6 Å on each side of the interface, and the same atoms of each slab alone, for up to three pairs of endings. The values are those of the pair with the highest work of separation less the cost of its two cuts, which is the potential's less what the bare slabs gain in DFT.", "check_against_measurements": {"summary": "The works were compared with published values for 30 pairs. The 6 pairs of solid elements, whose values rest on estimated surface energies, were 0.27 J/m² off (root mean square), but the 24 of a metal on a carbide, nitride or boride, mostly measured as liquid drops and then raised by 28% (the median by which the solid metals' calculated surface energies exceed their liquids' measured surface tensions), were 1.3 J/m² too high on average, and their differences hardly beat predicting none (1.15 against 1.26 J/m²). The work functions of 41 faces, nearly all of elements, were 0.31 eV off, and 0.11 eV too low on average. Works between other compounds, and the distance, are unchecked. About a fifth of the library was added after this comparison: most of its magnets, ordered alloys and semimetals, every crystal of over 24 atoms, and those with Pr, Nd or a noble gas.", "properties": {"work of separation": {"bar": "missed, with an error in a change of 1.18 J/m², against a bar of 0.45 and 1.44 for predicting no change", "least_change_taken_as_resolved": "1.45 J/m²"}, "contact potential": {"bar": "missed, with an error in a change of 0.41 eV, against a bar of 0.30 and 0.82 for predicting no change", "least_change_taken_as_resolved": "0.45 eV"}}}, "warnings": ["Nothing tests how far the two crystals would react in time, or whether this interface could be grown. Other faces, endings or oxygen contents can give very different values."], "substrate": {"formula": "TiAl", "space_group": "P4/mmm", "lattice_lengths_A": [2.806, 2.806, 4.061], "face": "(110)", "cells_in_the_ending": 1, "outer_planes_before_relaxing": "TiAl, TiAl at 2.0 Å", "on_the_relaxed_bare_face": "each element's outermost atom lies at a depth of 0.0 Å for Al and 0.0 Å for Ti", "bare_work_function_eV": 4.18}, "film": {"formula": "ThP", "space_group": "Fm-3m", "lattice_lengths_A": [5.854, 5.854, 5.854], "face": "(100)", "cells_in_the_ending": 1, "outer_planes_before_relaxing": "ThP, ThP at 2.9 Å", "on_the_relaxed_bare_face": "each element's outermost atom lies at a depth of 0.0 Å for P and 0.3 Å for Th", "note": "The lattice lengths are the unstrained crystal's, and the bare levels the strained film's.", "bare_work_function_eV": 2.99}, "fit": "1 cell of ThP(100) on 1 of TiAl(110), with [01-1] along [1-10], in 16.1 Å² and 20 atoms; the film is strained by −1.9% and −4.1% in the plane and +0.8% along its normal", "values": {"work_of_separation_J_per_m2": 2.4, "shortest_distance_across_A": 2.57, "contact_potential_eV": -1.2}, "standard_errors": {}, "definitions": {"work_of_separation_J_per_m2": "The energy to part the interface into two relaxed slabs, with the film still strained.", "shortest_distance_across_A": "The shortest distance between an atom of the substrate and one of the film.", "contact_potential_eV": "The film's work function less the substrate's, on the bare faces that join."}, "search": ["the learned potential PET-MAD, with D3's dispersion, relaxed 32 placings, and has a work of separation of 2.55 J/m² for this one", "TiAl ends, before relaxing and in one cell of its face, in TiAl, TiAl at 2.0 Å", "ThP ends, before relaxing and in one cell of its face, in ThP, ThP at 2.9 Å", "TiAl's (110) is (100) on the fcc-like axes that are often used for it"], "other_endings": [], "bonding": "shortest distance across 2.57 Å (P–Ti, the film's atom first); contacts within 1.17 times their covalent radii and 0.7 Å of both atoms' shortest: P–Ti 6.2 per nm² at 2.57 Å, Th–Al 6.2 per nm² at 3.03 Å", "structure": {"cell_A": [[3.969, 0.0, 0.0], [0.0, 4.061, 0.0], [0.0, 0.0, 35.84]], "symbols": "Ti Al Ti Al Ti Al Ti Al Ti Al Ti Al Th P Th P Th P Th P", "substrate_atoms": 12, "positions_from_the_learned_potential_A": [[1.98, 4.06, 7.13], [3.97, 2.03, 7.13], [0.0, 4.06, 9.1], [1.98, 2.03, 9.06], [1.98, 4.06, 11.07], [3.97, 2.03, 11.07], [0.0, 0.0, 13.01], [1.98, 2.03, 13.05], [1.99, 0.0, 14.99], [3.97, 2.03, 15.05], [3.97, 0.0, 17.23], [1.98, 2.03, 16.82], [3.96, 0.01, 28.5], [1.97, 2.04, 28.71], [1.97, 2.04, 25.68], [3.95, 0.01, 25.69], [3.96, 0.01, 22.74], [1.97, 2.04, 22.76], [1.97, 2.04, 19.87], [3.96, 0.01, 19.76]], "relaxed_positions_A": [[1.98, 4.06, 7.13], [3.97, 2.03, 7.13], [0.0, 4.06, 9.1], [1.98, 2.03, 9.06], [1.98, 4.06, 11.07], [3.97, 2.03, 11.07], [-0.0, -0.0, 13.02], [1.98, 2.03, 13.06], [1.98, -0.0, 15.0], [3.97, 2.03, 15.06], [3.97, 0.0, 17.24], [1.98, 2.03, 16.85], [3.96, 0.0, 28.51], [1.98, 2.03, 28.73], [1.97, 2.04, 25.69], [3.96, 0.01, 25.71], [3.96, 0.0, 22.78], [1.97, 2.03, 22.77], [1.98, 2.04, 19.88], [3.96, 0.0, 19.81]], "largest_force_eV_per_A": 0.055}, "run_times": ["structure search with the learned potential PET-MAD and D3 (20 atoms): 63 s on 16 vCPUs (Intel Xeon).", "r²SCAN+rVV10 relaxation of a slab in our DFT code, 3 runs (8 to 20 atoms): 22 to 31 s each on 16 vCPUs (AMD EPYC).", "r²SCAN+rVV10 single point of a slab in our DFT code, 3 runs (8 to 20 atoms): 9 to 16 s each on 16 vCPUs (AMD EPYC)."]}